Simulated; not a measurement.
{"series": "Loss of an alkene from NEt2 in Ti(NEt2)Z3, in the gas", "what_changes": "the ligand Z, which stays", "about": "These values are gathered from the members' own records, and the series may have further members that aren't given here. A pair of members is compared in the methods that have both. The methods disagree on it if two put it in opposite orders, each by more than any stated margin, and it's otherwise too close to tell if one is within that margin. Signs are counted likewise. A percentage is null where the mean size is within the margin. Agreement between methods doesn't show that they're right.", "quantities": [{"quantity": "the reaction's enthalpy at 298 K, in kJ/mol", "methods_and_checks": ["Single points, in Gaussian bases, on PBE0-D3(BJ) structures, with shared vibrational and spin–orbit terms. CCSD(T) is in a triple-zeta basis, with MP2's correction to quadruple zeta. A member may never have been made. The check that follows covers only the members that are marked as within it. On 16 measured enthalpies of reductive elimination (of H2, CH4, SiH4 or a halogen, mostly from groups 13 and 14), ωB97M-V is off by a mean of 11 kJ/mol (3.7%), and passes the marks that were set beforehand."], "members": [{"member": "TiCl3(NEt2) (Z = Cl)", "ωB97M-V": 86.2, "PBE0-D3(BJ)": 100.9, "r²SCAN-D4": 91.7, "ωB97M(2)": 93.9, "CCSD(T)": 89.1}, {"member": "Ti(NMe2)3(NEt2) (Z = NMe2, dimethylamido)", "ωB97M-V": 78.5, "PBE0-D3(BJ)": 92.7, "r²SCAN-D4": 82.7, "ωB97M(2)": 82.4, "CCSD(T)": 78.3}, {"member": "Ti(NEt2)4 (Z = NEt2, diethylamido)", "ωB97M-V": 70.2, "PBE0-D3(BJ)": 83.0, "r²SCAN-D4": 72.8, "ωB97M(2)": 72.6}, {"member": "Ti(NEt2)(OMe)3 (Z = OMe, methoxo)", "ωB97M-V": 79.8, "PBE0-D3(BJ)": 94.4, "r²SCAN-D4": 85.9, "ωB97M(2)": 84.8, "CCSD(T)": 81.4}], "agreement": {"margin": 4.0, "all methods": {"on_each_member's_sign": {"agree": 4, "disagree": 0}, "on_each_pair's_order": {"agree": 5, "disagree": 0, "too_close_to_tell": 1}}, "PBE0-D3(BJ) against ωB97M-V": {"on_each_member's_sign": {"agree": 4, "disagree": 0}, "on_each_pair's_order": {"agree": 5, "disagree": 0, "too_close_to_tell": 1}, "mean_difference": 14.1, "mean_absolute_difference_as_percent_of_the_mean_size": 17.9, "mean_absolute_difference_in_changes_between_members_as_percent_of_their_mean_size": 12.4}, "r²SCAN-D4 against ωB97M-V": {"on_each_member's_sign": {"agree": 4, "disagree": 0}, "on_each_pair's_order": {"agree": 5, "disagree": 0, "too_close_to_tell": 1}, "mean_difference": 4.6, "mean_absolute_difference_as_percent_of_the_mean_size": 5.8, "mean_absolute_difference_in_changes_between_members_as_percent_of_their_mean_size": 23.9}, "ωB97M(2) against ωB97M-V": {"on_each_member's_sign": {"agree": 4, "disagree": 0}, "on_each_pair's_order": {"agree": 5, "disagree": 0, "too_close_to_tell": 1}, "mean_difference": 4.75, "mean_absolute_difference_as_percent_of_the_mean_size": 6.0, "mean_absolute_difference_in_changes_between_members_as_percent_of_their_mean_size": 34.5}, "CCSD(T) against ωB97M-V": {"on_each_member's_sign": {"agree": 3, "disagree": 0}, "on_each_pair's_order": {"agree": 2, "disagree": 0, "too_close_to_tell": 1}, "mean_difference": 1.43, "mean_absolute_difference_as_percent_of_the_mean_size": 1.9, "mean_absolute_difference_in_changes_between_members_as_percent_of_their_mean_size": 40.3}}}, {"quantity": "the saddle point's enthalpy over the separate reactants at 298 K, in kJ/mol", "methods_and_checks": ["Single points, in Gaussian bases, on PBE0-D3(BJ) structures, with shared vibrational and spin–orbit terms. CCSD(T) is in a triple-zeta basis, with MP2's correction to quadruple zeta. A member may never have been made. The check that follows covers only the members that are marked as within it. A check on 9 measured activation energies (of β-hydride elimination from alkyls of B, Al and Ga, and of the decay of SiH4, Si2H6 and GeH4) missed its marks, as only 5 gave a saddle in PBE0. With ωB97M-V added for such saddles, 9 of the same cases give one, and ωB97M-V is off by a mean of 10 kJ/mol (6.3%), and most on Si2H6, whose saddle lies under its products. Its changes between like molecules are 83% off, and too few are clear for a verdict."], "members": [{"member": "TiCl3(NEt2) (Z = Cl)", "ωB97M-V": 293.6, "PBE0-D3(BJ)": 288.1, "r²SCAN-D4": 271.1, "ωB97M(2)": 288.2, "CCSD(T)": 290.2}, {"member": "Ti(NMe2)3(NEt2) (Z = NMe2, dimethylamido)", "ωB97M-V": 267.9, "PBE0-D3(BJ)": 261.5, "r²SCAN-D4": 254.3, "ωB97M(2)": 267.6, "CCSD(T)": 266.7}, {"member": "Ti(NEt2)4 (Z = NEt2, diethylamido)", "ωB97M-V": 261.6, "PBE0-D3(BJ)": 254.5, "r²SCAN-D4": 249.1, "ωB97M(2)": 260.5}, {"member": "Ti(NEt2)(OMe)3 (Z = OMe, methoxo)", "ωB97M-V": 277.7, "PBE0-D3(BJ)": 269.8, "r²SCAN-D4": 261.6, "ωB97M(2)": 277.0, "CCSD(T)": 275.1}], "agreement": {"margin": 4.0, "all methods": {"on_each_member's_sign": {"agree": 4, "disagree": 0}, "on_each_pair's_order": {"agree": 6, "disagree": 0}}, "PBE0-D3(BJ) against ωB97M-V": {"on_each_member's_sign": {"agree": 4, "disagree": 0}, "on_each_pair's_order": {"agree": 6, "disagree": 0}, "mean_difference": -6.72, "mean_absolute_difference_as_percent_of_the_mean_size": 2.4, "mean_absolute_difference_in_changes_between_members_as_percent_of_their_mean_size": 7.5}, "r²SCAN-D4 against ωB97M-V": {"on_each_member's_sign": {"agree": 4, "disagree": 0}, "on_each_pair's_order": {"agree": 6, "disagree": 0}, "mean_difference": -16.2, "mean_absolute_difference_as_percent_of_the_mean_size": 5.9, "mean_absolute_difference_in_changes_between_members_as_percent_of_their_mean_size": 30.7}, "ωB97M(2) against ωB97M-V": {"on_each_member's_sign": {"agree": 4, "disagree": 0}, "on_each_pair's_order": {"agree": 6, "disagree": 0}, "mean_difference": -1.88, "mean_absolute_difference_as_percent_of_the_mean_size": 0.7, "mean_absolute_difference_in_changes_between_members_as_percent_of_their_mean_size": 14.8}, "CCSD(T) against ωB97M-V": {"on_each_member's_sign": {"agree": 3, "disagree": 0}, "on_each_pair's_order": {"agree": 3, "disagree": 0}, "mean_difference": -2.4, "mean_absolute_difference_as_percent_of_the_mean_size": 0.9, "mean_absolute_difference_in_changes_between_members_as_percent_of_their_mean_size": 8.6}}}]}